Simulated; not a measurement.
{"formula": "Pd8Cu2Sn", "space_group": "C2/m", "property": "relaxed structure and formation energy", "method": {"name": "r²SCAN", "program": "dft", "known_error": "On alloys and other crystals with few anions or none in our tests, it missed measured formation enthalpies by 0.05 eV per atom and volumes by 1.5% on average. Its competing phases and elements may have used any of our builds. Put on one zero, their energies agreed within 0.13 meV per atom in nine of ten, but about one magnetic run in fifty ended in another state."}, "notes": ["A learned potential took the relaxation's first steps, and DFT finished it. No distortion of lower symmetry was looked for, except any that an order of spins or orbitals brings, so the crystal may be unstable against one.", "The values with spin–orbit coupling rest on a further run, with no atom moved. All the others leave it out.", "The hull is built from a list of measured and predicted phases of these elements, in the same method. Most of those were relaxed by a learned potential and then loosely by DFT, which in a few left the potential's cell as it was.", "In our tests the cohesive energies of 22 transition metals missed by 0.4 eV per atom on average, and a compound carries its elements' errors in proportion.", "The states at the Fermi level are averaged over about 0.1 eV.", "A label such as Pd1 counts that element's sites, in the structure's order.", "The formation energy is relative to fcc Pd (ferromagnetic in r²SCAN, unlike the real metal; the moments lower that metal by about 10 meV per Pd atom), fcc Cu and grey Sn.", "Our list of phases has no other structure of this formula, so none was compared.", "r²SCAN puts grey tin, the reference for Sn, about 0.1 eV per atom too far below white tin, the metal (against the real difference in Mehl et al., arXiv:2010.07168). So a metal's formation energy can be about 0.1 eV too high for each Sn atom, as our fit to measured intermetallics also finds, with a wide scatter. That changes its energy above the hull only where elemental Sn is a competing phase."], "structure": {"cell": {"a": 13.833, "b": 3.975, "c": 6.146, "beta": 106.32}, "sites": [["Pd", "4i", 0.0977, 0, 0.4622], ["Pd", "4i", 0.1829, 0, 0.9173], ["Pd", "4i", 0.3563, 0, 0.8004], ["Pd", "4i", 0.4527, 0, 0.2721], ["Cu", "4i", 0.2733, 0, 0.3617], ["Sn", "2a", 0, 0, 0]], "relaxed_in": "r²SCAN", "before_relaxation": {"source": "a calculated one from the Alexandria database", "space_group": "C2/m", "cell": {"a": 14.007, "b": 4.017, "c": 6.215, "beta": 106.14}, "sites": [["Pd", "4i", 0.0973, 0, 0.462], ["Pd", "4i", 0.1828, 0, 0.9164], ["Pd", "4i", 0.3567, 0, 0.8013], ["Pd", "4i", 0.4528, 0, 0.272], ["Cu", "4i", 0.2733, 0, 0.3616], ["Sn", "2a", 0, 0, 0]]}}, "values": {"formation_energy_eV_per_atom": -0.229, "energy_above_hull_meV_per_atom": 13, "cohesive_energy_eV_per_atom": 4.22, "band_gap_eV": 0.0, "states_at_fermi_level_per_eV_per_atom": 0.61, "unenhanced_sommerfeld_coefficient_mJ_per_K2_per_mol_of_atoms": 1.43, "density_g_per_cm3": 11.24, "volume_Å3_per_atom": 14.74, "magnetic_order": "none", "formation_energy_with_spin_orbit_eV_per_atom": -0.226, "band_gap_with_spin_orbit_eV": 0.0, "states_at_fermi_level_with_spin_orbit_per_eV_per_atom": 0.6, "dimensions_of_bonding": 3, "is_polar": false, "nearest_neighbours_Å": {"Pd–Cu": 2.62, "Pd–Sn": 2.72}, "neighbours": {"Pd1": "3 Cu (1 at 2.67 and 2 at 2.69 Å), 8 Pd at 2.71 to 2.87 Å and 1 Sn at 2.78 Å [cuboctahedron]", "Pd2": "3 Cu (1 at 2.67 and 2 at 2.80 Å), 8 Pd at 2.69 to 2.79 Å and 1 Sn at 2.72 Å [cuboctahedron]", "Pd3": "3 Cu (1 at 2.62 and 2 at 2.67 Å), 7 Pd at 2.69 to 2.83 Å and 2 Sn at 2.83 Å [cuboctahedron]", "Pd4": "1 Cu at 2.69 Å, 9 Pd at 2.74 to 2.83 Å and 2 Sn at 2.79 Å [cuboctahedron]", "Cu": "10 Pd at 2.62 to 2.80 Å and 2 Cu at 2.81 Å [cuboctahedron]", "Sn": "12 Pd at 2.72 to 2.83 Å [cuboctahedron]"}, "shortest_distances_of_other_pairs_Å": {"Cu–Sn": 3.81, "Sn–Sn": 3.97}, "lowest_mixture_of_other_formulas": [{"formula": "Pd13Sn2", "space_group": "P-1", "share_of_atoms": 0.455, "formation_energy_eV_per_atom": -0.291, "structure_is_from": "OQMD"}, {"formula": "PdCu", "space_group": "Pm-3m", "share_of_atoms": 0.364, "formation_energy_eV_per_atom": -0.124, "structure_is_from": "the Materials Project"}, {"formula": "Pd5Sn", "space_group": "Cmme", "share_of_atoms": 0.182, "formation_energy_eV_per_atom": -0.353, "structure_is_by_analogy": true}], "energy_above_that_mixture_meV_per_atom": 13}, "notes_on_the_results": {"notes": ["The relaxed crystal is itself among the listed phases, one from Alexandria.", "No lower state came from starting with parallel or opposed spins."]}, "run_times": {"relaxation_and_ground_state": ["The learned potential PET-MAD, first guess at the structure, which DFT may not use (11 atoms): 9 s on 4 vCPUs (AMD EPYC).", "r²SCAN single point, 2 runs (11 atoms): 17 s (200 k-points, light settings) and 23 s (72 k-points, spin-polarised) on 4 vCPUs (AMD EPYC).", "r²SCAN single point, 13 runs (11 atoms): from 9 s (200 k-points, spin-polarised, light settings) to 18 s (600 k-points) on 16 vCPUs (AMD EPYC), summing to 2.7 min.", "r²SCAN relaxation (11 atoms, 240 k-points, 6 steps): 12 s on 16 vCPUs (AMD EPYC).", "r²SCAN single point with band energies (11 atoms, 315 k-points, bands at 404 k-points): 19 s on 16 vCPUs (AMD EPYC).", "r²SCAN single point with density of states (11 atoms, 135 k-points, 1,080-point k-mesh for the density of states): 14 s on 16 vCPUs (AMD EPYC).", "r²SCAN+SOC single point with density of states (11 atoms, 135 k-points, 1,080-point k-mesh for the density of states): 61 s on 16 vCPUs (AMD EPYC).", "Together these used 75 vCPU-minutes."]}}